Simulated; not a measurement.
{"material": "Ni(001) on BiOCl(001) (matlockite structure)", "family": "metal films on oxides and halides", "design": {"metal": "Ni(001)", "substrate": "BiOCl(001)"}, "interface": "Ni(001) on BiOCl(001) (matlockite structure)", "metal_structure": "fcc", "model": "A clean film on a clean face, at 0 K. It is strained to a common cell with at least six of its atoms to a layer, and never to a smaller one or a multiple of that, even where the two lattices match, so it usually meets the face at many different sites. The work of adhesion is the work to part them, or twice the metal's surface energy if that is less. The contact angle follows from it by the Young–Dupré equation.", "method": "r²SCAN+rVV10 with PAW at 450 eV, in the DFT code. The learned potential PET-MAD searched for the face's reconstruction and the film's placing, and DFT relaxed the lowest that it found, with the ceramic's lower half held and the film's outer layers rigid. There is no dipole correction. Each material's crystal and surface energy, and an insulator's band edges, were calculated once beforehand, and aren't among this design's timed runs.", "check_against_measurements": {"summary": "The work of adhesion was compared with published wetting, mostly read at second hand (Harding 1970, Ogino 1973, Li 1992, Gladkikh 2015, and others). Nearly all is of liquid drops, whose works were divided by 0.78, the median ratio of the liquids' measured tensions to the calculated surface energies. On 46 pairs, changes were 0.73 J/m² off, against 0.84 for predicting none, but changes of substrate alone were no better than predicting none, and Fe, Co and Ni on silica came out about 1 J/m² too low. So the least change is supported only for a change of metal. A single contact angle, fitted to all pairs, does better, at 0.60. Pairs that reacted in the laboratory were left out, though some are allowed here, such as Ti on MgO. The angle was not scored, and the height and the barrier are unchecked. Three pairs that were found later, on Y₂O₃ and BaTiO₃, were missed by 0.4 to 0.6 J/m², and leave those figures nearly as they are. Only 16 of the listed crystals were compared, so the rest are unchecked, as are films of Sb, Bi and compounds.", "properties": {"work of adhesion": {"bar": "missed, with an error in a change of 0.73 J/m² where at most 0.45 was allowed, and 73% of signs right where 80% were needed", "least_change_taken_as_resolved": "0.8 J/m²"}}, "failed": {"a work of adhesion's change between two substrates": "an error in a change of 0.68 J/m², against a bar of 0.45 and 0.60 for predicting no change"}}, "warnings": ["A barrier below about 1 eV may be no barrier at all, since r²SCAN's Fermi level stops near its own conduction edge, which lies up to 0.8 eV below HSE06's.", "The pair was screened for reactions by a potential with no spin, which can miss this metal's.", "There is no spin–orbit coupling, which weakens the bonds of metallic bismuth, and lowers the conduction edge of a compound of lead or bismuth."], "caution": "Some of these results are doubtful; see the notes after them.", "work_of_adhesion_J_per_m2": 0.66, "work_to_part_J_per_m2": 0.66, "work_to_part_before_sides_relax_J_per_m2": 0.72, "work_to_part_by_PET_MAD_J_per_m2": 0.46, "contact_angle_degrees": 141, "metal_surface_energy_J_per_m2": 2.91, "ceramic_surface_energy_mean_of_both_faces_J_per_m2": 0.21, "first_layer_above_highest_ceramic_atom_angstrom": 2.14, "first_layer_to_nearest_ceramic_atom": {"Ni–Cl": {"least_angstrom": 2.24, "mean_angstrom": 2.7}, "Ni–Bi": {"least_angstrom": 3.69, "mean_angstrom": 3.91}, "Ni–O": {"least_angstrom": 4.84, "mean_angstrom": 4.95}}, "in_the_top_angstrom_of_a_cell_of_the_bare_face": "1 Cl", "area_angstrom2": 75.5, "film_principal_strains": [-0.0166, -0.0166], "angle_as_laid_between_film_shortest_in_plane_bond_and_face_shortest_repeat_degrees": 29.7, "k_mesh": [3, 3, 1], "electron_barrier_with_HSE06_edges_eV": -0.08, "ceramic_HSE06_gap_on_its_mesh_eV": 3.64, "barrier_range_over_the_middle_atoms_eV": 0.24, "barrier_definition": "The bulk's HSE06 conduction edge, lined up on the electrostatic potential at the slab's middle atoms, less the slab's r²SCAN+rVV10 Fermi level. The range is the span of those atoms' line-ups. That span is between single sites of a thin, relaxed slab, and isn't the mean's error. In 173 test designs the innermost atoms alone moved the mean by at most about 0.25 eV.", "bulk_HSE06_and_r2SCAN_edges_seconds_on_16_CPUs": 21, "crystals": ["BiOCl is indexed in P4/nmm, with a = 3.887 Å, c = 7.375 Å, as DFT relaxed it. It started from the Crystallography Open Database's entry 4509949, which PET-MAD relaxed first."], "structure_relaxed_by_PET_MAD": {"cell_angstrom": [[3.887, 7.774, 0.0], [-7.774, 3.887, 0.0], [0.0, 0.0, 31.104]], "elements": ["Cl", "Cl", "Cl", "Cl", "Cl", "Bi", "Bi", "Bi", "Bi", "Bi", "O", "O", "O", "O", "O", "O", "O", "O", "O", "O", "Bi", "Bi", "Bi", "Bi", "Bi", "Cl", "Cl", "Cl", "Cl", "Cl", "Cl", "Cl", "Cl", "Cl", "Cl", "Bi", "Bi", "Bi", "Bi", "Bi", "O", "O", "O", "O", "O", "O", "O", "O", "O", "O", "Bi", "Bi", "Bi", "Bi", "Bi", "Cl", "Cl", "Cl", "Cl", "Cl", "Ni", "Ni", "Ni", "Ni", "Ni", "Ni", "Ni", "Ni", "Ni", "Ni", "Ni", "Ni", "Ni", "Ni", "Ni", "Ni", "Ni", "Ni", "Ni", "Ni", "Ni", "Ni", "Ni", "Ni", "Ni", "Ni", "Ni", "Ni", "Ni", "Ni", "Ni", "Ni", "Ni", "Ni", "Ni", "Ni", "Ni", "Ni", "Ni", "Ni", "Ni", "Ni", "Ni", "Ni", "Ni", "Ni", "Ni", "Ni", "Ni", "Ni", "Ni", "Ni"], "positions_angstrom": [[-1.946, 3.884, 5.5], [-1.946, 7.771, 5.5], [-5.833, 3.884, 5.5], [1.941, 3.884, 5.5], [1.941, 7.771, 5.5], [-3.888, 5.828, 6.869], [-3.888, 9.715, 6.869], [-0.002, 1.941, 6.869], [-0.002, 5.828, 6.869], [-0.002, 9.715, 6.869], [-3.888, 3.884, 8.122], [-3.888, 7.771, 8.122], [3.885, 7.771, 8.122], [-0.002, 3.884, 8.122], [-0.002, 7.771, 8.122], [-1.945, 5.828, 8.122], [-1.945, 9.715, 8.122], [-5.832, 5.828, 8.122], [1.942, 5.828, 8.122], [-1.945, 1.941, 8.122], [-1.946, 3.884, 9.376], [-1.946, 7.771, 9.376], [-5.833, 3.884, 9.376], [1.941, 3.884, 9.376], [1.941, 7.771, 9.376], [-3.887, 5.83, 10.712], [-3.887, 9.717, 10.712], [-0.0, 1.943, 10.712], [0.0, 5.83, 10.712], [-3.887, 1.943, 10.712], [-1.946, 3.892, 13.035], [-1.95, 7.771, 13.033], [-5.831, 3.886, 13.033], [1.938, 3.888, 13.033], [1.94, 7.776, 13.032], [-3.899, 5.834, 14.288], [-3.895, 9.718, 14.278], [-0.003, 1.944, 14.277], [-0.006, 5.84, 14.281], [-0.009, 9.718, 14.284], [-3.884, 3.884, 15.606], [-3.895, 7.767, 15.597], [3.888, 7.778, 15.574], [-0.012, 3.897, 15.599], [-0.01, 7.782, 15.593], [-1.955, 5.832, 15.611], [-1.943, 9.711, 15.592], [-5.834, 5.832, 15.594], [1.932, 5.833, 15.58], [-1.943, 1.959, 15.596], [-1.944, 3.889, 16.79], [-1.953, 7.781, 16.806], [-5.844, 3.886, 16.803], [1.934, 3.896, 16.803], [1.944, 7.776, 16.798], [-4.003, 5.764, 18.343], [-3.919, 9.728, 18.141], [0.06, 1.941, 18.238], [0.005, 5.941, 18.267], [0.063, 9.665, 18.324], [0.138, 12.2, 20.351], [-2.826, 7.699, 20.421], [-4.945, 6.558, 20.324], [-1.961, 11.017, 20.419], [-4.053, 9.796, 20.325], [-6.15, 8.576, 20.416], [-8.253, 7.416, 20.391], [-3.16, 13.067, 20.318], [-5.266, 11.886, 20.418], [-7.315, 10.689, 20.322], [-1.655, 5.605, 20.407], [-6.438, 13.994, 20.334], [-0.806, 8.904, 20.321], [-2.12, 3.96, 22.098], [-1.197, 7.271, 22.1], [-3.302, 6.06, 22.116], [-0.314, 10.559, 22.099], [-2.406, 9.352, 22.106], [-4.503, 8.157, 22.104], [-6.584, 6.944, 22.095], [-1.524, 12.652, 22.092], [-3.607, 11.445, 22.104], [-5.696, 10.247, 22.103], [-7.793, 9.043, 22.12], [-4.816, 13.539, 22.104], [-6.907, 12.331, 22.088], [0.131, 12.19, 23.87], [-2.859, 7.705, 23.87], [-4.952, 6.509, 23.87], [-1.962, 10.994, 23.87], [-4.055, 9.798, 23.87], [-6.148, 8.602, 23.87], [-8.241, 7.406, 23.87], [-3.158, 13.087, 23.87], [-5.251, 11.891, 23.87], [-7.344, 10.695, 23.87], [-1.663, 5.612, 23.87], [-6.447, 13.984, 23.87], [-0.766, 8.901, 23.87], [-2.111, 3.968, 25.604], [-1.214, 7.257, 25.604], [-3.307, 6.061, 25.604], [-0.318, 10.546, 25.604], [-2.41, 9.35, 25.604], [-4.503, 8.154, 25.604], [-6.596, 6.958, 25.604], [-1.513, 12.639, 25.604], [-3.606, 11.443, 25.604], [-5.699, 10.247, 25.604], [-7.792, 9.051, 25.604], [-4.802, 13.536, 25.604], [-6.895, 12.34, 25.604]]}, "structure_relaxed_by_DFT": {"cell_angstrom": [[3.887, 7.774, 0.0], [-7.774, 3.887, 0.0], [0.0, 0.0, 31.104]], "elements": ["Cl", "Cl", "Cl", "Cl", "Cl", "Bi", "Bi", "Bi", "Bi", "Bi", "O", "O", "O", "O", "O", "O", "O", "O", "O", "O", "Bi", "Bi", "Bi", "Bi", "Bi", "Cl", "Cl", "Cl", "Cl", "Cl", "Cl", "Cl", "Cl", "Cl", "Cl", "Bi", "Bi", "Bi", "Bi", "Bi", "O", "O", "O", "O", "O", "O", "O", "O", "O", "O", "Bi", "Bi", "Bi", "Bi", "Bi", "Cl", "Cl", "Cl", "Cl", "Cl", "Ni", "Ni", "Ni", "Ni", "Ni", "Ni", "Ni", "Ni", "Ni", "Ni", "Ni", "Ni", "Ni", "Ni", "Ni", "Ni", "Ni", "Ni", "Ni", "Ni", "Ni", "Ni", "Ni", "Ni", "Ni", "Ni", "Ni", "Ni", "Ni", "Ni", "Ni", "Ni", "Ni", "Ni", "Ni", "Ni", "Ni", "Ni", "Ni", "Ni", "Ni", "Ni", "Ni", "Ni", "Ni", "Ni", "Ni", "Ni", "Ni", "Ni", "Ni", "Ni"], "positions_angstrom": [[-1.946, 3.884, 5.5], [-1.946, 7.771, 5.5], [-5.833, 3.884, 5.5], [1.941, 3.884, 5.5], [1.941, 7.771, 5.5], [-3.888, 5.828, 6.869], [-3.888, 9.715, 6.869], [-0.002, 1.941, 6.869], [-0.002, 5.828, 6.869], [-0.002, 9.715, 6.869], [-3.888, 3.884, 8.122], [-3.888, 7.771, 8.122], [3.885, 7.771, 8.122], [-0.002, 3.884, 8.122], [-0.002, 7.771, 8.122], [-1.945, 5.828, 8.122], [-1.945, 9.715, 8.122], [-5.832, 5.828, 8.122], [1.942, 5.828, 8.122], [-1.945, 1.941, 8.122], [-1.946, 3.884, 9.376], [-1.946, 7.771, 9.376], [-5.833, 3.884, 9.376], [1.941, 3.884, 9.376], [1.941, 7.771, 9.376], [-3.887, 5.83, 10.712], [-3.887, 9.717, 10.712], [0.0, 1.943, 10.712], [0.0, 5.83, 10.712], [-3.887, 1.943, 10.712], [-1.941, 3.894, 12.971], [-1.942, 7.77, 12.967], [-5.826, 3.89, 12.966], [1.938, 3.888, 12.968], [1.942, 7.778, 12.966], [-3.891, 5.836, 14.29], [-3.889, 9.719, 14.284], [0.0, 1.94, 14.283], [0.002, 5.837, 14.286], [-0.006, 9.719, 14.288], [-3.876, 3.889, 15.569], [-3.888, 7.765, 15.557], [3.892, 7.776, 15.53], [-0.009, 3.895, 15.57], [-0.003, 7.782, 15.545], [-1.948, 5.829, 15.577], [-1.937, 9.711, 15.55], [-5.83, 5.833, 15.542], [1.938, 5.832, 15.538], [-1.942, 1.96, 15.564], [-1.94, 3.888, 16.777], [-1.94, 7.781, 16.795], [-5.84, 3.895, 16.793], [1.943, 3.891, 16.795], [1.944, 7.77, 16.793], [-3.992, 5.81, 18.24], [-3.91, 9.732, 18.069], [0.085, 1.885, 18.136], [0.049, 5.945, 18.173], [0.015, 9.658, 18.22], [0.137, 12.173, 20.375], [-2.838, 7.708, 20.434], [-4.954, 6.547, 20.32], [-1.972, 11.013, 20.432], [-4.058, 9.793, 20.301], [-6.145, 8.582, 20.426], [-8.259, 7.436, 20.43], [-3.17, 13.075, 20.304], [-5.263, 11.878, 20.43], [-7.326, 10.689, 20.312], [-1.679, 5.606, 20.437], [-6.416, 13.997, 20.358], [-0.802, 8.9, 20.314], [-2.12, 3.963, 22.122], [-1.202, 7.276, 22.098], [-3.309, 6.065, 22.11], [-0.319, 10.557, 22.092], [-2.408, 9.36, 22.105], [-4.497, 8.159, 22.107], [-6.581, 6.946, 22.092], [-1.535, 12.65, 22.087], [-3.614, 11.444, 22.104], [-5.692, 10.24, 22.105], [-7.786, 9.051, 22.116], [-4.816, 13.53, 22.102], [-6.906, 12.322, 22.081], [0.13, 12.191, 23.893], [-2.859, 7.706, 23.893], [-4.952, 6.51, 23.893], [-1.962, 10.995, 23.893], [-4.055, 9.799, 23.893], [-6.148, 8.603, 23.893], [-8.241, 7.407, 23.893], [-3.158, 13.088, 23.893], [-5.251, 11.892, 23.893], [-7.344, 10.696, 23.893], [-1.663, 5.614, 23.893], [-6.447, 13.985, 23.893], [-0.766, 8.902, 23.893], [-2.112, 3.969, 25.626], [-1.215, 7.258, 25.626], [-3.308, 6.062, 25.626], [-0.318, 10.547, 25.626], [-2.411, 9.351, 25.626], [-4.504, 8.155, 25.626], [-6.597, 6.959, 25.626], [-1.514, 12.64, 25.626], [-3.607, 11.444, 25.626], [-5.7, 10.248, 25.626], [-7.793, 9.052, 25.626], [-4.803, 13.537, 25.626], [-6.896, 12.341, 25.626]]}, "notes_on_the_results": {"known_limit": "The size of a negative barrier is unsure. Such a value says only that this method finds no barrier, with r²SCAN+rVV10's Fermi level above even HSE06's bulk conduction edge. Electrons can then enter the ceramic and bend its bands over 1 to 3 nm, so the value depends on the depth at which it's read, which here is the middle of a thin slab. On TiO₂ and titanates, and less so on NaTaO₃ and WO₃, a negative value may come more from the line-up than from bending, as it depends on which atoms place the edge. Which atoms place the edge correctly wasn't established.", "warnings": ["The ceramic itself would cleave for less than the work of adhesion, at 0.43 J/m²."]}, "run_times": ["search of a film's placings with PET-MAD (112 atoms): 57 s on 16 vCPUs (AMD EPYC).", "r²SCAN+rVV10 relaxation of a slab (112 atoms): 347 s on 60 vCPUs (Intel Xeon).", "r²SCAN+rVV10 relaxation of a slab, 4 runs (52 to 60 atoms): 42 to 318 s each on 16 vCPUs (AMD EPYC, Intel Xeon).", "r²SCAN+rVV10 levels of a slab (112 atoms): 285 s on 60 vCPUs (AMD EPYC)."]}